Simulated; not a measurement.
{"material": "amorphous Y₀.₈Al₀.₂O₁.₅ on Ge", "family": "amorphous insulators on silicon, germanium and other cubic channels", "design": {"channel": "Ge", "host": "Y", "guest": "Al", "share": 0.2, "nitrogen": 0}, "what": "band alignment of amorphous Y₀.₈Al₀.₂O₁.₅ and Ge(001), as the mean of 10 stacks", "method": "A stack is periodic, with two abrupt interfaces on Ge(001), and has no native oxide, interlayer, hydrogen or fixed charge. The insulator has just enough extra anions to take the electrons of the faces' cut bonds. The insulator was melted and quenched between the faces by the learned potential PET-MAD, with every mass set to 25 u, under restraints that keep the channel whole, its back bonds free of anions, the anions apart and the film unpolarised. Then r²SCAN relaxed it for up to about eight steps at one k-point, with the channel's inner planes held, and lined up the two sides by the potentials at their atoms. The insulator's edges are medians over 6 cells of the glass alone, which PET-MAD quenched and r²SCAN relaxed. They are from PBE0 with 1/ε∞ of exact exchange, in one snapshot of PET-MAD's zero-point and 300 K vibrations. The channel's edges are HSE06's at r²SCAN's lattice, with the valence edge raised as spin–orbit coupling raises r²SCAN's. The code is our DFT code, but for the channel's lattice and spin–orbit shift and the glass's ε∞, which are VASP's. The optical permittivity is from r²SCAN in VASP.", "check_against_measurements": {"summary": "This method failed its check, against internal photoemission from one group on 12 channels and photoemission from seven groups on silicon. Between channels, a change in the insulator's conduction edge over the channel's valence edge was 0.68 eV off (root mean square), where 0.5 was allowed and predicting no change gives 0.70. A change of insulator was 0.69 eV off for electrons, against 0.64, and 0.87 for holes, against 0.92. Without silica, both were about twice as far off as predicting no change. Against internal photoemission, the conduction edges of insulators other than silica lay 0.5 eV too low on silicon, on average, and 0.5 eV too high on germanium. Barriers for holes were 0.7 eV too high on average, and Al₂O₃'s and HfO₂'s on silicon 0.9 to 2.3 eV too high. Nine of the alloy channels weren't compared, SiGe among them. The channel's gap, which the barrier for electrons subtracts, is unchecked, as are the density, the permittivity and the bonds.", "properties": {}}, "caveats": ["The potential feels no long-range field, and it sets where the ions near the interface end up, and so the interface's dipole. Melting eight pairs again in r²SCAN moved their mean barriers by up to 0.7 eV, and the standard errors leave that out.", "A stack has a gap if r²SCAN gives it over 0.3 eV at its one k-point. The others are averaged in, and the mean is unsound if they are the majority.", "By our own rule, a cell is partly crystallised if its cations' strongest Bragg peak is over half a perfect crystal's. Glassy ones have 0.15 to 0.4 of it, and some lie between.", "The hybrid's gaps of these glasses can miss those of real films by about 2 eV either way. Silica's is 9.9 eV against a measured 8.9 (Afanas'ev and Stesmans, 2000)."], "percent_of_stacks_with_a_gap": 90.0, "channel_gap_ev": 0.618, "values": {"electron_barrier_ev": 2.698, "hole_barrier_ev": 2.779, "insulator_gap_ev": 6.095, "density_g_cm3": 4.629, "optical_permittivity": 3.567}, "standard_errors_of_sampling": {"electron_barrier_ev": 0.112, "hole_barrier_ev": 0.09, "insulator_gap_ev": 0.096, "density_g_cm3": 0.046, "optical_permittivity": 0.025}, "standard_deviation_between_stacks_ev": 0.271, "with_the_glass_edges_from": {"r2scan": {"electron_barrier_ev": 2.099, "hole_barrier_ev": 1.565}, "hse06": {"electron_barrier_ev": 2.34, "hole_barrier_ev": 2.303}, "dielectric_dependent_pbe0_at_rest": {"electron_barrier_ev": 2.775, "hole_barrier_ev": 2.879}}, "partly_crystallised_but_counted_with_the_rest": {"stacks": "0 of 10", "cells_of_the_glass": "0 of 6"}, "definitions": "The barrier for holes is the channel's valence edge less the insulator's, and that for electrons is the insulator's conduction edge less the channel's. By our own rule, the glass's valence edge passes over one filled level for every 20 anions, which in oxides usually puts it 0.2 to 0.7 eV under the highest, and with nitrogen can put it further. Its conduction edge passes over up to as many empty levels that are spread over fewer than ten atoms.", "run_times": ["r²SCAN and HSE06 on the channel's crystal in our DFT code (8 atoms): 44 s on 16 vCPUs (Intel Xeon).", "melt, quench and vibrations of the glass with PET-MAD, 6 runs (100 atoms): 1,628 to 1,835 s each on 4 vCPUs (AMD EPYC, Intel Xeon).", "r²SCAN relaxation of the glass in our DFT code, 6 runs (100 atoms): 88 to 340 s each on 16 vCPUs (AMD EPYC, Intel Xeon).", "levels of the glass in our DFT code, once with HSE06 and twice with dielectric-dependent PBE0, 6 runs (100 atoms): 212 to 380 s each on 16 vCPUs (AMD EPYC, Intel Xeon).", "melt and quench of the insulator on the channel with PET-MAD, 10 runs (229 atoms): 599 to 1,861 s each on 16 vCPUs (AMD EPYC, Intel Xeon).", "r²SCAN relaxation of the stack in our DFT code, 10 runs (229 atoms): 166 to 407 s each on 16 vCPUs (AMD EPYC, Intel Xeon)."]}